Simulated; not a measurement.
{"formula": "Mg2SnSiP4", "space_group": "I-4", "property": "relaxed structure and formation energy", "method": {"name": "r²SCAN", "program": "dft", "known_error": "On compounds other than oxides and halides in our tests, it missed measured formation enthalpies by 0.06 eV per atom and volumes by 1.6% on average. Its competing phases and elements may have used one too. Put on one zero, their energies agreed within 0.13 meV per atom in nine of ten, but about one magnetic run in fifty ended in another state."}, "notes": ["A learned potential took the relaxation's first steps, and DFT finished it. No distortion of lower symmetry was looked for, except any that an order of spins or orbitals brings, so the crystal may be unstable against one.", "The values with spin–orbit coupling rest on a further run, with no atom moved. All the others leave it out.", "The hull is built from a list of measured and predicted phases of these elements, in the same method. Most of those were relaxed by a learned potential and then loosely by DFT, which in a few left the potential's cell as it was.", "A label such as Mg1 counts that element's sites, in the structure's order.", "Our list of phases has no other structure of this formula, so none was compared.", "The gap in r²SCAN is typically 20 to 30% too narrow, by our tests."], "values": {"formation_energy_eV_per_atom": -0.466, "energy_above_hull_meV_per_atom": 4, "cohesive_energy_eV_per_atom": 3.58, "band_gap_eV": 1.97, "gap_is_direct": true, "least_direct_gap_eV": 1.97, "density_g_per_cm3": 2.89, "volume_Å3_per_atom": 22.89, "magnetic_order": "none", "formation_energy_with_spin_orbit_eV_per_atom": -0.465, "band_gap_with_spin_orbit_eV": 1.96, "least_direct_gap_with_spin_orbit_eV": 1.96, "dimensions_of_bonding": 3, "is_polar": false, "nearest_neighbours_Å": {"Si–P": 2.26, "Sn–P": 2.52, "Mg–P": 2.53}, "neighbours": {"Mg1": "4 P at 2.53 Å [MgP₄ tetrahedron]", "Mg2": "4 P at 2.57 Å [MgP₄ tetrahedron, angles 104 to 121°]", "Sn": "4 P at 2.52 Å [SnP₄ tetrahedron]", "Si": "4 P at 2.26 Å [SiP₄ tetrahedron]", "P": "1 Si at 2.26 Å, 1 Sn at 2.52 Å and 2 Mg at 2.53 and 2.57 Å"}, "shortest_distances_of_other_pairs_Å": {"Mg–Mg": 3.98, "Mg–Sn": 3.98, "Mg–Si": 3.98, "Sn–Si": 3.98}, "lowest_mixture_of_other_formulas": [{"formula": "MgSiP2", "space_group": "I-42d", "share_of_atoms": 0.5, "formation_energy_eV_per_atom": -0.527, "structure_is_from": "the Materials Project"}, {"formula": "MgSnP2", "space_group": "I-42d", "share_of_atoms": 0.5, "formation_energy_eV_per_atom": -0.415, "structure_is_from": "the Materials Project"}], "energy_above_that_mixture_meV_per_atom": 4}, "structure": {"cell": {"a": 5.8, "c": 10.888}, "sites": [["Mg", "2a", 0, 0, 0], ["Mg", "2c", 0, 0.5, 0.25], ["Sn", "2b", 0, 0, 0.5], ["Si", "2d", 0, 0.5, 0.75], ["P", "8g", 0.2287, 0.273, 0.8661]], "relaxed_in": "r²SCAN", "before_relaxation": {"source": "a calculated one from the Open Quantum Materials Database", "space_group": "I-4", "cell": {"a": 5.817, "c": 10.969}, "sites": [["Mg", "2a", 0, 0, 0], ["Mg", "2c", 0, 0.5, 0.25], ["Sn", "2b", 0, 0, 0.5], ["Si", "2d", 0, 0.5, 0.75], ["P", "8g", 0.2282, 0.2714, 0.8659]]}}, "notes_on_the_results": {"notes": ["Through its 4 P, each Mg shares corners with 4 Mg (Mg–P–Mg 103°), 4 Sn and 4 Si. Through its 4 P, Sn shares corners with 8 Mg and 4 Si. Through its 4 P, Si shares corners with 8 Mg and 4 Sn.", "The formation energy is relative to hcp Mg, grey Sn, diamond Si and black P (measured enthalpies usually start from red P or else from white P, which lies higher).", "No moments survive from a start with parallel spins.", "The band gap is direct, at Γ."]}, "run_times": {"relaxation_and_ground_state": ["The learned potential PET-MAD, first guess at the structure, which DFT may not use (8 atoms): 11 s on 4 vCPUs (AMD EPYC).", "r²SCAN single point, 3 runs (8 atoms): from 3 s (32 k-points) to 14 s (4×4×4 k-mesh, spin-polarised) on 4 vCPUs (AMD EPYC), summing to 22 s.", "r²SCAN relaxation (8 atoms, 4×4×4 k-mesh, 5 steps): 6 s on 4 vCPUs (AMD EPYC).", "r²SCAN single point with band energies, 2 runs (8 atoms, 4×4×4 k-mesh): 4 s (bands at 6 k-points) and 8 s (bands at 62 k-points) on 4 vCPUs (AMD EPYC).", "r²SCAN+SOC single point with band energies (8 atoms, 32 k-points, bands at 7 k-points): 8 s on 4 vCPUs (AMD EPYC).", "Together these used 3.9 vCPU-minutes."]}}